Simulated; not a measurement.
{"series": "Core levels after a step on bare Pt(111): TiCl₄ loses one Cl after another, the first as it arrives from the gas", "what_changes": "the number of ligands already lost", "about": "These values are gathered from the members' own records, and the series may have further members that aren't given here. A pair of members is compared in the methods that have both. The methods disagree on it if two put it in opposite orders, each by more than any stated margin, and it's otherwise too close to tell if one is within that margin. Signs are counted likewise. A percentage is null where the mean size is within the margin. Agreement between methods doesn't show that they're right.", "quantities": [{"quantity": "Ti 2p3/2 binding energy from the Fermi level, in eV", "methods_and_checks": ["Plane-wave PAW DFT in VASP 6.6.1, as the difference of total energies with and without a core hole, corrected on a surface for the hole's periodic images. Each functional takes the same structure, which r²SCAN+rVV10 in our DFT code relaxed, mostly from a learned potential's proposal. Each element's binding energies are tied to one measured line, so the functionals' agreement on their size shows little, and it's their changes between members that test them. The runs have a frozen core, and on our test molecules r²SCAN's 2p shifts of Al, Si, P and S were on average 6 to 7% larger than all-electron PySCF's, by up to 0.6 eV, and some metals' were off by as large a share or more. A small shift whose initial- and final-state parts nearly cancel can be off by a larger one. A member with unlike atoms of an element gives the sort that its note names. Unless the quantity names an element, that atom can be of another element from one member to the next, as the one that binds comes first. Outside metals each face has its own zero, its vacuum level, so a change of binding energy between faces includes that of their potentials, and spectra wouldn't show it as it stands. Members can differ in their site and coverage, and their own records have the known errors."], "members": [{"member": "0", "note": "2p3/2 of Ti in Cl3Ti, bonded to 3 Cl, and to 3 Pt of the surface; its own record has a doubt; its sort is unchecked against measurements. The runs have no spin, and for such a Ti cases with and without spin compare poorly.", "RPBE": 455.38, "PBEsol": 455.34}, {"member": "1", "note": "2p3/2 of Ti in Cl2Ti, bonded to 2 Cl, and to 4 Pt of the surface; its own record has a doubt; its sort is unchecked against measurements. The runs have no spin, and for such a Ti cases with and without spin compare poorly.", "RPBE": 455.09, "PBEsol": 455.05}]}, {"quantity": "Cl 2p3/2 binding energy from the Fermi level, in eV", "methods_and_checks": ["Plane-wave PAW DFT in VASP 6.6.1, as the difference of total energies with and without a core hole, corrected on a surface for the hole's periodic images. Each functional takes the same structure, which r²SCAN+rVV10 in our DFT code relaxed, mostly from a learned potential's proposal. Each element's binding energies are tied to one measured line, so the functionals' agreement on their size shows little, and it's their changes between members that test them. The runs have a frozen core, and on our test molecules r²SCAN's 2p shifts of Al, Si, P and S were on average 6 to 7% larger than all-electron PySCF's, by up to 0.6 eV, and some metals' were off by as large a share or more. A small shift whose initial- and final-state parts nearly cancel can be off by a larger one. A member with unlike atoms of an element gives the sort that its note names. Unless the quantity names an element, that atom can be of another element from one member to the next, as the one that binds comes first. Outside metals each face has its own zero, its vacuum level, so a change of binding energy between faces includes that of their potentials, and spectra wouldn't show it as it stands. Members can differ in their site and coverage, and their own records have the known errors."], "members": [{"member": "0", "note": "2p3/2 of Cl, bonded to 3 Pt of the surface; its own record has a doubt; its sort is unchecked against measurements", "r²SCAN": 198.41, "RPBE": 198.5, "PBEsol": 198.56}, {"member": "1", "note": "2p3/2 of Cl, bonded to 3 Pt of the surface; its own record has a doubt; its sort is unchecked against measurements", "r²SCAN": 198.31, "RPBE": 198.4, "PBEsol": 198.46}], "agreement": {"margin": 0.1, "all methods": {"on_each_member's_sign": {"agree": 2, "disagree": 0}, "on_each_pair's_order": {"agree": 0, "disagree": 0, "too_close_to_tell": 1}}, "RPBE against r²SCAN": {"on_each_member's_sign": {"agree": 2, "disagree": 0}, "on_each_pair's_order": {"agree": 0, "disagree": 0, "too_close_to_tell": 1}, "mean_difference": 0.09, "mean_absolute_difference_as_percent_of_the_mean_size": 0.0, "mean_absolute_difference_in_changes_between_members_as_percent_of_their_mean_size": null}, "PBEsol against r²SCAN": {"on_each_member's_sign": {"agree": 2, "disagree": 0}, "on_each_pair's_order": {"agree": 0, "disagree": 0, "too_close_to_tell": 1}, "mean_difference": 0.15, "mean_absolute_difference_as_percent_of_the_mean_size": 0.1, "mean_absolute_difference_in_changes_between_members_as_percent_of_their_mean_size": null}}}, {"quantity": "shift from the substrate's own line, of a surface atom that the species has changed, in eV", "methods_and_checks": ["Plane-wave PAW DFT in VASP 6.6.1, as the difference of total energies with and without a core hole, corrected on a surface for the hole's periodic images. Each functional takes the same structure, which r²SCAN+rVV10 in our DFT code relaxed, mostly from a learned potential's proposal. Each element's binding energies are tied to one measured line, so the functionals' agreement on their size shows little, and it's their changes between members that test them. The runs have a frozen core, and on our test molecules r²SCAN's 2p shifts of Al, Si, P and S were on average 6 to 7% larger than all-electron PySCF's, by up to 0.6 eV, and some metals' were off by as large a share or more. A small shift whose initial- and final-state parts nearly cancel can be off by a larger one. A member with unlike atoms of an element gives the sort that its note names. Unless the quantity names an element, that atom can be of another element from one member to the next, as the one that binds comes first. Outside metals each face has its own zero, its vacuum level, so a change of binding energy between faces includes that of their potentials, and spectra wouldn't show it as it stands. Members can differ in their site and coverage, and their own records have the known errors."], "members": [{"member": "0", "note": "4f7/2 of surface Pt bonded to 9 Pt, and to Ti of the species; its own record has a doubt; its sort is unchecked against measurements", "r²SCAN": 0.56, "RPBE": 0.48, "PBEsol": 0.44}, {"member": "1", "note": "4f7/2 of surface Pt bonded to 9 Pt, and to Ti of the species; the mean of 2 at -0.32 and 2 at 0.44 in r²SCAN; its own record has a doubt; its sort is unchecked against measurements", "r²SCAN": 0.06, "RPBE": 0.01, "PBEsol": 0.0}], "agreement": {"margin": 0.1, "all methods": {"on_each_member's_sign": {"agree": 1, "disagree": 0, "too_close_to_tell": 1}, "on_each_pair's_order": {"agree": 1, "disagree": 0}}, "RPBE against r²SCAN": {"on_each_member's_sign": {"agree": 1, "disagree": 0, "too_close_to_tell": 1}, "on_each_pair's_order": {"agree": 1, "disagree": 0}, "mean_difference": -0.065, "mean_absolute_difference_as_percent_of_the_mean_size": 21.0, "mean_absolute_difference_in_changes_between_members_as_percent_of_their_mean_size": 6.0}, "PBEsol against r²SCAN": {"on_each_member's_sign": {"agree": 1, "disagree": 0, "too_close_to_tell": 1}, "on_each_pair's_order": {"agree": 1, "disagree": 0}, "mean_difference": -0.09, "mean_absolute_difference_as_percent_of_the_mean_size": 29.0, "mean_absolute_difference_in_changes_between_members_as_percent_of_their_mean_size": 12.0}}}]}